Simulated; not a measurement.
{"formula": "K2GeTe3O12", "space_group": "R-3m", "property": "relaxed structure and formation energy", "method": {"name": "r²SCAN", "program": "our DFT code", "known_error": "On oxides and halides in our tests, it missed measured formation enthalpies by 0.07 eV per atom and volumes by 1% on average. Its competing phases and elements may have used any of our builds. Put on one zero, their energies agreed within 0.13 meV per atom in nine of ten, but about one magnetic run in fifty ended in another state."}, "notes": ["A learned potential took the relaxation's first steps, and DFT finished it. No distortion of lower symmetry was looked for, except any that an order of spins or orbitals brings, so the crystal may be unstable against one.", "The values with spin–orbit coupling rest on a further run, with no atom moved. All the others leave it out. In our tests on six compounds, our DFT code and VASP differed by 0.01 eV per atom on average in the coupling's effect on the formation energy.", "The hull is built from a list of measured and predicted phases of these elements, in the same method. Most of those were relaxed by a learned potential and then loosely by DFT, which in a few left the potential's cell as it was.", "A label such as O1 counts that element's sites, in the structure's order.", "Our list of phases has no other structure of this formula, so none was compared.", "The gap in r²SCAN is typically 20 to 30% too narrow, by our tests."], "structure": {"cell": {"a": 7.138, "c": 16.85}, "sites": [["K", "6c", 0, 0, 0.3654], ["Ge", "3a", 0, 0, 0], ["Te", "9d", 0.5, 0, 0.5], ["O", "18h", 0.1288, 0.8712, 0.9409], ["O", "18h", 0.1317, 0.8683, 0.1953]], "relaxed_in": "r²SCAN", "before_relaxation": {"source": "a guess, made by putting other elements into another crystal's structure, and relaxing or resizing it with learned potentials", "space_group": "R-3m", "cell": {"a": 7.171, "c": 16.901}, "sites": [["K", "6c", 0, 0, 0.3651], ["Ge", "3a", 0, 0, 0], ["Te", "9d", 0.5, 0, 0.5], ["O", "18h", 0.1281, 0.8719, 0.9411], ["O", "18h", 0.1318, 0.8682, 0.1959]]}}, "values": {"formation_energy_eV_per_atom": -1.415, "energy_above_hull_meV_per_atom": 0, "cohesive_energy_eV_per_atom": 4.0, "band_gap_eV": 1.64, "gap_is_direct": false, "least_direct_gap_eV": 1.87, "density_g_per_cm3": 4.86, "volume_Å3_per_atom": 13.77, "magnetic_order": "none", "formation_energy_with_spin_orbit_eV_per_atom": -1.403, "band_gap_with_spin_orbit_eV": 1.65, "least_direct_gap_with_spin_orbit_eV": 1.88, "dimensions_of_bonding": 3, "is_polar": false, "nearest_neighbours_Å": {"Te–O": 1.87, "Ge–O": 1.88, "K–O": 2.96}, "neighbours": {"K": "9 O (3 at 2.96, 3 at 3.07 and 3 at 3.30 Å) [9 more O at 3.63 to 3.71 Å]", "Ge": "6 O at 1.88 Å [GeO₆ octahedron, angles 85 to 95°]", "Te": "6 O (2 at 1.87 and 4 at 1.94 Å) [TeO₆ octahedron, angles 85 to 95°]", "O1": "1 Te at 1.87 Å, 1 Ge at 1.88 Å (Te–O–Ge 136°) and 1 K at 2.96 Å", "O2": "2 Te at 1.94 Å (133° apart) and 2 K at 3.07 and 3.30 Å"}, "lowest_mixture_of_other_formulas": [{"formula": "KTe2O6", "space_group": "C2/m", "share_of_atoms": 0.667, "formation_energy_eV_per_atom": -1.263, "structure_is_from": "the Materials Project"}, {"formula": "K2GeTeO6", "space_group": "P-31c", "share_of_atoms": 0.185, "formation_energy_eV_per_atom": -1.657, "structure_is_by_analogy": true}, {"formula": "GeO2", "space_group": "P4_2/mnm", "share_of_atoms": 0.111, "formation_energy_eV_per_atom": -1.818, "structure_is_from": "the Materials Project"}, {"formula": "O2", "space_group": "C2/m", "share_of_atoms": 0.037, "formation_energy_eV_per_atom": -0.028, "structure_is_from": "the Materials Project"}], "energy_above_that_mixture_meV_per_atom": -63}, "notes_on_the_results": {"notes": ["Through its 6 O, Ge shares corners with 6 Te. Through its 6 O, Te shares corners with 2 Ge and 4 Te (Te–O–Te 133°). That count leaves out K.", "The formation energy is relative to bcc K, diamond Ge, trigonal Te and O₂ molecules.", "The relaxed crystal is itself among the listed phases, one built by analogy with a form of K₂TiTe₃O₁₂.", "No moments survive from a start with parallel spins.", "The band gap is indirect, from a point near k = (0.28, 0, 1.41) to Γ. The least direct gap lies at Γ. Here k is in the reciprocal axes of the conventional cell."]}, "run_times": {"relaxation_and_ground_state": ["The learned potential PET-MAD, first guess at the structure, which DFT may not use (18 atoms): 9 s on 4 vCPUs (AMD EPYC).", "Our DFT code, r²SCAN single point, 3 runs (18 atoms): from 4 s (3×3×3 k-mesh) to 10 s (196 k-points) on 4 vCPUs (AMD EPYC), summing to 23 s.", "Our DFT code, r²SCAN relaxation (18 atoms, 50 k-points, 5 steps): 11 s on 4 vCPUs (AMD EPYC).", "Our DFT code, r²SCAN single point with band energies, 2 runs (18 atoms, 50 k-points): 6 s (bands at 14 k-points) and 8 s (bands at 33 k-points) on 4 vCPUs (AMD EPYC).", "Our DFT code, r²SCAN+SOC single point with band energies (18 atoms, 3×3×3 k-mesh, bands at 11 k-points): 10 s on 16 vCPUs (Intel Xeon).", "Together these used 6.5 vCPU-minutes."]}}